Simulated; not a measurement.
{"formula": "AcMn3Cr4O12", "space_group": "Im-3", "property": "altermagnetism and spin splitting", "method": {"name": "r²SCAN+U (U = 1.7 eV on Mn and 1 eV on Cr)", "program": "dft", "known_error": "Its classing of a given order agreed with a second analysis for all 137 antiferromagnets in our tests, so it is as sure as the calculated order and structure."}, "notes": ["The values leave out spin–orbit coupling.", "The remaining notes are on the crystal's structure and ground state.", "In our tests on oxides, the gap in r²SCAN with a U missed measured ones by 0.5 eV on average, and was about as often too wide as too narrow.", "r²SCAN+U can choose the wrong magnetic order, or give one to a crystal that really has none."], "values": {"is_altermagnet": false, "largest_spin_moment_within_a_sphere_μB": 3.39}, "structure": {"cell": {"a": 7.448}, "sites": [["Mn", "6b", 0, 0.5, 0.5], ["Cr", "8c", 0.25, 0.25, 0.25], ["Ac", "2a", 0, 0, 0], ["O", "24g", 0, 0.1787, 0.3122]], "relaxed_in": "r²SCAN+U (U = 1.7 eV on Mn and 1 eV on Cr)", "starting_structure": "a calculated one from the Alexandria database"}, "ground_state": {"method": "r²SCAN+U", "program": "dft", "energy_above_hull_meV_per_atom": 0, "magnetic_order": "antiferromagnetic"}, "notes_on_the_results": {"notes": ["In the calculated order, spins are opposed in half of the Cr–Mn pairs at 3.22 Å and in all of the Cr–Cr pairs at 3.72 Å. The real crystal's pattern can be another.", "It isn't an altermagnet, since a translation takes one spin's atoms to the other's, which makes the two spins' bands the same at every k-point. None of the orders that were searched is one."]}}